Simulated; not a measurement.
{"formula": "CsBa2Cr2F11", "space_group": "I4/mmm", "property": "magnetocrystalline anisotropy and orbital moments", "method": {"name": "r²SCAN with spin–orbit coupling, in the projected form, by second variation", "program": "dft", "known_error": "On insulators with first-row d³ or high-spin d⁵ ions in our tests, it missed the measured anisotropy by up to 0.35 meV per magnetic atom. On eight of those in the DFT code, second variation missed by up to 0.13 meV, which was half of that crystal's measured value, and gave the wrong sign for one with a tiny anisotropy. r²SCAN has no unique form for spins that can tilt. On 60 random magnets with small cells, in the DFT code but with older PAW data and coarser k-meshes, the spin–orbit part in its multicollinear form, which we trust less, differed from the projected form's by a median of 21%, and had the other sign for 6. In the projected form, second variation came within 10% of self-consistent runs for 56 of the 58 of those that had both."}, "notes": ["Spin–orbit coupling is added to the collinear state by second variation. In r²SCAN the spin moments within atomic spheres are Cr ±2.37 μB. This calculation leaves out the U, so its moments and gap differ from the ground state's. Without spin–orbit coupling, and on a rough k-mesh, the gap is about 3.6 eV.", "The anisotropy is for 0 K, and includes the dipolar energy. We haven't tested the orbital moments against measurements.", "The remaining notes are on the crystal's structure and ground state.", "In our tests on five chlorides and bromides, the gap in r²SCAN with a U was up to 1.5 eV too narrow. We have tested no fluoride, whose gap may be several eV too narrow.", "r²SCAN+U can choose the wrong magnetic order, or give one to a crystal that really has none."], "caution": "Some of these results are doubtful; see the notes after them.", "structure": {"cell": {"a": 6.022, "c": 15.205}, "sites": [["Cs", "2a", 0, 0, 0], ["Ba", "4d", 0, 0.5, 0.25], ["Cr", "4e", 0, 0, 0.3736], ["F", "2b", 0, 0, 0.5], ["F", "4e", 0, 0, 0.2486], ["F", "16m", 0.2238, 0.2238, 0.3654]], "relaxed_in": "r²SCAN+U (U = 1 eV on Cr)", "starting_structure": "a measured one from the Crystallography Open Database"}, "values": {"anisotropy_constant_MJ_per_m3": -0.028, "anisotropy_energy_meV_per_magnetic_atom": -0.024, "easy_plane_at_right_angles_to": "c", "direction_is_clear_of_the_known_error": false, "orbital_moments_μB": {"spins along c": {"Cr": -0.024}, "spins along a": {"Cr": -0.024}}}, "ground_state": {"method": "r²SCAN+U", "program": "dft", "energy_above_hull_meV_per_atom": 0, "magnetic_order": "antiferromagnetic"}, "notes_on_the_results": {"notes": ["In the calculated order, spins are opposed in all of the Cr–Cr pairs at 3.84 Å. The real crystal's pattern can be another.", "The spins come out lying in the plane at right angles to c. Along c they cost 0.0237 meV per magnetic atom more, so K = −0.0275 MJ/m³. K is less than semilocal functionals usually miss by in an insulator, so which direction is easier isn't settled.", "In meV per magnetic atom, the energy along a less that along c is made of −0.0051 from spin–orbit coupling in second variation and −0.0186 from the dipolar fields between the atoms (without a sample's shape). Half the change in each element's spin–orbit energy is Cs −0.0006, Ba −0.0008, Cr −0.0049, F +0.0010. That splits what two elements cause together equally between them, and would add up to the first part if second order were exact.", "Orbital moments are means over a site's atoms, projected on orthogonalised (Löwdin) atomic orbitals, in second variation, and positive where parallel to the atom's spin.", "The dipolar part is summed over the spin density of the run without spin–orbit coupling. It leaves out each atom's field on itself, taking an atom to be all the points that lie nearest to it. With touching spheres as the atoms, it would be −0.0187 meV per magnetic atom, in place of −0.0186.", "In its projected form, r²SCAN sees the spin density only along the direction that is being tested, so a tilt of the spins away from that direction has no exchange field.", "The finest k-mesh has 256 points, with a smearing of 0.05 eV. The directions are compared by their free energies at that smearing. The PAW data and the cutoff, of 627 eV, are the defaults of the DFT code."]}, "run_times": {"this_property": ["r²SCAN single point (16 atoms, 32 k-points, spin-polarised): 45 s on 4 vCPUs (Intel Xeon).", "NumPy and SciPy, dipolar sum over the spin density: 33 s on 4 vCPUs (Intel Xeon).", "r²SCAN single point with force-theorem magnetic anisotropy, continued from the converged state, 2 runs (16 atoms, 32 k-points, spin-polarised): 91 s and 4.2 min (256-point k-mesh for the non-self-consistent bands) on 4 vCPUs (Intel Xeon).", "Together these used 28 vCPU-minutes."]}}